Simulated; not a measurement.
{"formula": "CaY2Se4", "space_group": "Pnma", "property": "spin–orbit splittings at the band edges", "method": {"name": "r²SCAN with spin–orbit coupling", "program": "dft", "known_error": "In our tests on 11 semiconductors with no atom heavier than tellurium, r²SCAN's split-off energies were typically 5% under the measured ones (in Carrier and Wei, arXiv:cond-mat/0403409), while its gaps are usually too narrow, and its spin splittings have had only one test against measurement (Sakano et al., arXiv:1205.3005)."}, "notes": ["The bands, and so the gap, were made self-consistent with spin–orbit coupling, with no atom moved.", "The crystal has an inversion, which with time reversal keeps every level twofold, so no band's spins are split.", "The remaining notes are on the crystal's structure and ground state.", "The gap in r²SCAN+rVV10 is typically 20 to 30% too narrow, by our tests."], "caution": "Some of these results are doubtful; see the notes after them.", "structure": {"cell": {"a": 13.46, "b": 4.038, "c": 13.689}, "sites": [["Ca", "4c", 0.13, 0.25, 0.0837], ["Y", "4c", 0.3525, 0.25, 0.2993], ["Y", "4c", 0.3924, 0.25, 0.9187], ["Se", "4c", 0.029, 0.25, 0.8844], ["Se", "4c", 0.2436, 0.25, 0.4779], ["Se", "4c", 0.2844, 0.25, 0.7374], ["Se", "4c", 0.4652, 0.25, 0.1195]], "relaxed_in": "r²SCAN+rVV10", "starting_structure": "a guess, made by putting other elements into another crystal's structure, and relaxing or resizing it with learned potentials"}, "values": {"r²SCAN_gap_without_the_coupling_eV": 1.54, "r²SCAN_gap_with_the_coupling_eV": 1.47, "valence_top_at": "Γ", "conduction_bottom_at": "Γ", "valence_spin_splitting_meV": 0, "valence_spin_splitting_coefficient_α_eV_Å": 0, "conduction_spin_splitting_meV": 0, "conduction_spin_splitting_coefficient_α_eV_Å": 0}, "ground_state": {"method": "r²SCAN+rVV10", "program": "dft", "energy_above_hull_meV_per_atom": 0, "magnetic_order": "none"}, "notes_on_the_results": {"notes": ["Without the coupling, the valence edge at Γ has three levels within 353 meV. With it, the second pair of levels there lies 228 meV lower than the first, and the third 476 meV lower. The closest fit to one threefold level has a split-off energy of 275 meV. That doesn't count as a value, since levels so far apart may be unrelated, and fit by chance.", "Without the coupling, the conduction edge isn't a threefold level that lies clear of the other bands, so it gets no split-off energy.", "The remaining notes are on the crystal's structure and ground state.", "Only estimates put some other structures of this formula higher, so one may still be lower. They rest partly on stored DFT results in the DFT code's r²SCAN, shifted by a fit to the scale of the DFT code's r²SCAN+rVV10, and partly on a structure that a learned potential relaxed, and DFT didn't."]}, "run_times": {"this_property": ["r²SCAN single point (28 atoms, 12 k-points): 40 s on 4 vCPUs (Intel Xeon).", "r²SCAN single point (28 atoms, 48 k-points): 11 s on 16 vCPUs (AMD EPYC).", "r²SCAN single point with band energies (28 atoms, 12 k-points, bands at 72 k-points): 53 s on 16 vCPUs (Intel Xeon).", "r²SCAN single point with band energies (28 atoms, 12 k-points, bands at 7 k-points): 78 s on 4 vCPUs (Intel Xeon).", "r²SCAN+SOC single point with band energies (28 atoms, 12 k-points, with a search for the band edges over many further k-points): 2.5 min on 16 vCPUs (Intel Xeon).", "Together these used 64 vCPU-minutes."]}}